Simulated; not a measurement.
{"formula": "ZrSe2", "space_group": "P-3m1", "property": "point defect", "of": {"defect": "interstitial Zr"}, "method": {"name": "HSE06 supercell at one k-point, with the atoms held where r²SCAN+rVV10 left them after a search in PBEsol, and corrected for its size", "program": "VASP 6.6.1, with our DFT code for the band gap and the permittivities, and pydefect 0.10.1 for the correction", "known_error": "This sort of defect wasn't checked systematically, but donors' levels deeper than 0.1 eV were 0.3 eV from measured ones on average, and anion vacancies' 0.5 eV."}, "notes": ["Charges from +4 to +2 were calculated, in a supercell of 54 atoms whose images lie 11.4 Å apart. There, at one mean-value k-point, away from Γ, VASP relaxed nine defect structures with PBEsol, and then, with r²SCAN+rVV10, the best at each charge that the defect held. A relaxation stops, often at its first step in the second functional, once it is predicted to gain under 4 meV more in the first or 8 meV in the second, and that gain is counted. One that runs out of steps may have up to 50 meV left. The size correction (after Kumagai and Oba) uses a static permittivity of 7 to 58 by axis.", "Only the nearest neighbours are listed, so longer bonds may be left out.", "A shallow level's depth isn't the hybrid's own, since the model takes its mass and permittivity from the study in r²SCAN."], "caution": "The crystal's structure or ground state is in some doubt; see the notes after the results.", "structure": {"cell": {"a": 3.788, "c": 6.183}, "sites": [["Zr", "1a", 0, 0, 0], ["Se", "2d", "1/3", "2/3", 0.2537]], "relaxed_in": "r²SCAN+rVV10", "starting_structure": "a calculated one from the Materials Project"}, "values": {"host_band_gap_eV": 0.96, "stable_charges": [4, 3, 2, 1, 0], "further_charges_may_be_stable": true, "transition_levels": [{"charges": "+4/+3", "above_valence_band_eV": 0.82, "below_conduction_band_eV": 0.14, "kind": "shallow donor"}, {"charges": "+3/+2", "above_valence_band_eV": 0.89, "below_conduction_band_eV": 0.08, "kind": "shallow donor"}, {"charges": "+2/+1", "above_valence_band_eV": 0.93, "below_conduction_band_eV": 0.04, "kind": "shallow donor"}, {"charges": "+1/0", "above_valence_band_eV": 0.96, "below_conduction_band_eV": 0.0, "kind": "shallow donor"}]}, "ground_state": {"method": "r²SCAN+rVV10", "program": "our DFT code", "energy_above_hull_meV_per_atom": 0, "magnetic_order": "none"}, "notes_on_the_results": {"notes": ["VASP then ran HSE06 on three of the defect's structures and on the perfect cell, with the atoms held. Those are the states that were stable in r²SCAN or might become so, and the hybrid hasn't tested any other charge. The valence-band top is the perfect cell's highest level, moved by r²SCAN's step from its k-point to the true top, and the gap of 1.0 eV is HSE06's by our DFT code.", "As the Fermi level rises through the gap, the defect's charge goes from +4 to +3, then +2, then +1, then 0. (+4/+3) is shallow: no deeper state of its electron was found, and a hydrogen-like model with a calculated band mass of 0.52 free-electron masses binds it by roughly 0.14 eV. (+3/+2) is shallow: no deeper state of its electron was found, and a hydrogen-like model with a calculated band mass of 0.52 free-electron masses binds it by roughly 0.078 eV. (+2/+1) is shallow: no supercell had that charge, and a hydrogen-like model with a calculated band mass of 0.52 free-electron masses binds it by roughly 0.035 eV. (+1/0) is shallow: no supercell had that charge, and a hydrogen-like model with a calculated band mass of 0.52 free-electron masses binds it by under 0.01 eV. No negative state was found to be stable in the gap.", "Counting from the valence-band top, the study from r²SCAN+rVV10's energies, in the same gap, has (+4/+3) shallow, about 0.14 eV from the conduction-band bottom by a hydrogen-like model; (+3/+2) shallow, about 0.078 eV from the conduction-band bottom by a hydrogen-like model; (+2/+1) shallow, about 0.035 eV from the conduction-band bottom by a hydrogen-like model; (+1/0) shallow, under 0.01 eV from the conduction-band bottom by a hydrogen-like model.", "At a charge of +4, it has 6 Se at 2.67 Å.", "Where Zr has a partly filled d or f shell, its levels are less sure, since its structures and spins are r²SCAN's, and a hybrid too can misplace such a shell. No run was made at a charge of +1 and 0, so a deeper state there isn't ruled out. No run was made at a negative charge, since the search stops where PBEsol shows no level of the defect's own for more electrons, so such a state isn't ruled out.", "The remaining notes are on the crystal's structure and ground state.", "At its size, the gap in r²SCAN+rVV10 is typically 20 to 40% too narrow, by our tests, and can be under half the real one."]}, "run_times": {"this_property": ["Our DFT code, r²SCAN single point, 2 runs (3 atoms): 5 s (144 k-points) and 7 s (576 k-points) on 4 vCPUs (Intel Xeon).", "Our DFT code, r²SCAN single point with band energies, 4 runs (3 atoms): from 4 s (320 k-points, bands at 12 k-points) to 9 s (320 k-points, bands at 33 k-points) on 4 vCPUs, summing to 25 s.", "Our DFT code, HSE06 single point with band energies (3 atoms, 240 k-points, bands at 3 k-points): 26 s on 16 vCPUs (AMD EPYC).", "Our DFT code, r²SCAN DFPT Γ-point phonons, permittivity and Born charges with their ground state (3 atoms, 320 k-points, 1,352-point k-mesh for the density and further k-points of its own for the field's response): 45 s on 4 vCPUs (AMD EPYC).", "pydefect, finite-size charge corrections, 15 runs: 2 to 4 s each on 4 vCPUs, summing to 40 s.", "Its runs, timed or not, include those on the perfect crystal, and the semilocal search for the defect's structures."]}}